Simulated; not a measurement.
{"formula": "HfFe4Si2", "space_group": "Pnnm", "property": "Bader charges", "method": {"name": "r²SCAN, with Bader's analysis of the density", "program": "our DFT code", "known_error": "In our tests on over 100 crystals, our DFT code's and VASP's mean charges of an element differed by 0.01 e in the median, and by about 0.3 e at most, in perchlorates, where our DFT code's match a calculation with all the electrons."}, "notes": ["Sites are numbered by element in the order of the structure's list, and are given only where an element's atoms differ by 0.05 e or more.", "A Bader charge is not an oxidation state: in a salt it's usually smaller, and in an alloy it also counts how the atoms share the space.", "Our own script averages the atoms' charges, and gives any maximum of the density on a bond between two like atoms of a non-metal or metalloid to those atoms.", "Electrons between the atoms, as in an electride, count as an atom's unless the density has a maximum there.", "The values leave out spin–orbit coupling.", "The remaining notes are on the crystal's structure and ground state.", "r²SCAN puts the magnetic metals Cr, Fe and Co too low in energy beside many of their compounds, so one that has been made can seem unstable, most of all where that element is among its competing phases.", "r²SCAN can give a metal moments that are too large, or that the real one lacks, and can choose the wrong order."], "caution": "The crystal's structure or ground state is in some doubt; see the notes after the results.", "structure": {"cell": {"a": 6.537, "b": 7.224, "c": 3.85}, "sites": [["Hf", "2a", 0, 0, 0], ["Fe", "4g", 0.1515, 0.3914, 0], ["Fe", "4g", 0.4217, 0.1519, 0], ["Si", "4g", 0.2673, 0.6992, 0]], "relaxed_in": "r²SCAN", "starting_structure": "a calculated one, made by putting other elements into a structure from the Materials Project or the Crystallography Open Database and relaxing it with the learned potential PET-OMat"}, "values": {"mean_charges_e": {"Hf": 1.7, "Fe": -0.12, "Si": -0.61}, "charges_of_unlike_sites_e": {"Fe1": -0.01, "Fe2": -0.23}, "mean_basin_volumes_Å3": {"Hf": 13.5, "Fe": 11.9, "Si": 14.9}}, "ground_state": {"method": "r²SCAN", "program": "our DFT code", "energy_above_hull_meV_per_atom": 42, "magnetic_order": "antiferromagnetic", "kind_of_order_is_decided_in_this_method": false}, "notes_on_the_results": {"notes": ["The remaining notes are on the crystal's structure and ground state.", "The crystal's relaxation began in space group P4_2/mnm with 14 atoms in the primitive cell, and didn't keep that symmetry.", "The magnetic order is undecided, since the lowest states are too close to rank with confidence.", "Against the structure on which the magnetic orders were first compared, the lowest one's relaxation strains the crystal by up to 5.7% and shifts atoms by up to 0.17 Å."]}, "run_times": {"this_property": ["Our DFT code, r²SCAN single point with Bader charges (14 atoms, 500 k-points, spin-polarised): 88 s on 16 vCPUs (AMD EPYC)."]}}